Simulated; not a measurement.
{"formula": "PtO(PO4)", "space_group": "C2/c", "property": "optical response and colour of a metal", "method": {"name": "r²SCAN", "program": "dft", "known_error": "In our tests on 21 metals, its reflectance near 633 nm missed the measured one by 4 percentage points in the median, but by 19 to 28 in copper, TiN and AuAl₂, and in an earlier test by 38 in VN."}, "notes": ["The spectrum is that of independent particles, without local fields or spin–orbit coupling. The free electrons' damping isn't calculated, but taken as 0.1 eV. The transitions between bands are smeared by 0.1 eV, and their lifetimes, which would smooth peaks and dips, are left out.", "A reflectance is a flat surface's at normal incidence, and the colour is that of its mirror reflection in daylight. They and ε are means over polarisations. The film is free-standing and has that mean ε, and the sunlight is AM1.5G. The sphere is far smaller than the wavelength, and a value for a range is a mean over photon energy. The dip is the lowest clear local minimum from 390 to 750 nm, and its place is only rough.", "The lowest plasmon is taken as the first energy at which ε₁ rises through zero with an ε₂ under 2, or under 5 if that zero is sharp. The strongest peak of energy loss can lie far higher."], "caution": "Some of these results are doubtful; see the notes after them.", "structure": {"cell": {"a": 7.186, "b": 7.204, "c": 7.126, "beta": 119.67}, "sites": [["Pt", "4a", 0, 0, 0], ["P", "4e", 0, 0.3814, 0.25], ["O", "4e", 0, 0.9014, 0.25], ["O", "8f", 0.0173, 0.2665, 0.439], ["O", "8f", 0.1871, 0.479, 0.8341]], "relaxed_in": "r²SCAN", "starting_structure": "a calculated one from the Alexandria database"}, "values": {"unscreened_plasma_energy_of_free_electrons_eV": 1.55, "least_unscreened_plasma_energy_over_polarisations_eV": 0.6, "polarisation_of_plasmon_and_onset": "in the direction in which the crystal conducts best", "lowest_plasmon_eV": 1.67, "interband_onset_eV": null, "width_of_clear_window_above_plasmon_eV": 0.0, "reflectance_percent": {"450 nm": 23, "550 nm": 16, "633 nm": 12, "650 nm": 12}, "permittivity_at_633_nm": {"ε1": 4.1, "ε2": 1.1}, "dip_in_reflectance": {"wavelength_nm": 690, "reflectance_percent": 11}, "interband_ε2": {"0.5 eV": 12, "0.75 eV": 9.5, "1 eV": 5.5, "1.25 eV": 2.3, "1.5 eV": 1.6, "2 eV": 1.0, "3 eV": 5.9, "5 eV": 3.5}, "colour_CIELAB": {"L*": 47, "a*": -1, "b*": -14, "C*": 14}, "sunlight_absorbed_by_an_opaque_piece_percent": 75, "daylight_through_a_10_nm_film_percent": 85, "width_of_hyperbolic_range_eV": 0.26, "absorption_of_a_small_sphere_in_water_um2_per_um3": {"400 to 700 nm": 4.2, "700 to 1350 nm": 13}, "mean_interband_ε2_from_800_to_2500_nm": 5.7}, "ground_state": {"method": "r²SCAN", "program": "dft", "energy_above_hull_meV_per_atom": 108, "magnetic_order": "none"}, "notes_on_the_results": {"notes": ["The free electrons' plasma energy is 1.55 eV (2.5 along c, 0.7 perpendicular to the bc plane and 0.6 along b). The plasmon is given for light polarised in the direction in which the crystal conducts best. With the transitions between bands, the lowest plasmon lies at 1.67 eV, where that polarisation's ε₁ rises through zero and ε₂, with the free electrons' part, is 1.2.", "Up to 8 eV, the mean ε₂ of the transitions between bands has a local peak of 8.6 at 3.2 eV. For light polarised in the direction in which the crystal conducts best, the ε₂ of the transitions between bands is already over 1 at 0.3 eV, the lowest energy that is looked at, so no onset is given. But it falls under 1 higher up. Counting only energies below 5 eV, it stays there longest from 1.69 eV, and that stretch ends at 2.43 eV. It is over 1 at the plasmon, so no clear window, in which it would stay under 1, opens there.", "At 633 nm, depending on the polarisation, the reflectance runs from 8 to 15%, a contrast of 7 points.", "Between 0.5 and 5 eV, a small sphere of it in water absorbs with its most prominent peak at 1.41 eV, where its cross-section for each volume is 20 μm² per μm³ and ε is −2.7 + 2.7i for the polarisation that absorbs most. By 5 eV that cross-section has risen further, to 36. The sphere's plasmon needs ε₁ near −3.5 and a small ε₂.", "From 1.14 eV to 1.40 eV the crystal is hyperbolic: ε₁ is negative for one polarisation and positive for another, and in both larger in size than ε₂. The loss matters least at 1.20 eV, where ε is −5.9 + 3.7i along c and 2.6 + 1.6i along b. Its lower end is set by the positive ε₁, and just beyond it ε is 2.1 + 2.2i along b. Its upper end is set by the negative ε₁, and just beyond it ε is −2.7 + 2.7i along c.", "Its free electrons move almost only along one direction. Such a metal often opens a gap by a Peierls distortion, which needs a larger cell or less symmetry than the relaxation allows.", "The remaining notes are on the crystal's structure and ground state.", "Spin–orbit coupling takes the ground state's density of states at the Fermi level from 0.22 to 0.12 per eV per atom."]}, "run_times": {"this_property": ["r²SCAN single point with independent-particle optics (14 atoms, 384 k-points, 192-point k-mesh for the optics, 117 bands, k·p interpolation between the k-points): 33 s on 16 vCPUs (AMD EPYC)."]}}